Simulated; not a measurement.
{"formula": "SmOs4B4", "space_group": "P4_2/n", "property": "electric field gradients and quadrupole couplings", "method": {"name": "r²SCAN", "program": "our DFT code", "known_error": "These runs use's own PAW data, which differ from the ground state's."}, "notes": ["The gradients are for atoms at rest. Vzz is the tensor's principal value of largest size. A coupling is the size of eQVzz/h, for the isotope's tabulated quadrupole moment Q (Stone, IAEA, INDC(NDS)-0833, 2021).", "Spin–orbit coupling is left out, which can move the gradients at and beside Os. In our tests it moved some heavy elements' by next to nothing, and Bi's in Bi₂Se₃ by over half.", "We haven't compared a gradient at Os with measurement, so the known error doesn't cover it.", "In our tests on five metals of lanthanides with 4f in the core, each relaxed in both codes, our DFT code's and VASP's gradients at atoms other than the lanthanide and Pt differed by up to a quarter, and small ones and their asymmetries by more.", "Any hyperfine field from the 4f moments of Sm is left out.", "The remaining notes are on the crystal's structure and ground state.", "Sm is calculated as trivalent, with its 4f electrons held in the core, so their moment and levels are left out. Its PAW file is pslibrary's, regenerated with an added f projector that was set by agreement with VASP.", "The ground state's values with spin–orbit coupling are our DFT code's without it, plus the changes that VASP finds in r²SCAN, since our DFT code can't add it with our PAW files that hold 4f electrons in the core."], "caution": "Some of these results are doubtful; see the notes after them.", "structure": {"origin_choice": 2, "cell": {"a": 7.559, "c": 3.991}, "sites": [["Sm", "2a", 0.25, 0.25, 0.25], ["Os", "8g", 0.1042, 0.6432, 0.1372], ["B", "8g", 0.0312, 0.914, 0.1391]], "relaxed_in": "r²SCAN", "starting_structure": "a calculated one from the Materials Project"}, "values": {"sites": {"Sm": {"Vzz_1e21_V_per_m2": null}, "Os": {"Vzz_1e21_V_per_m2": 19.2, "asymmetry": 0.54, "Vzz_axis": "at right angles to c", "isotope": "189Os", "quadrupole_coupling_size_MHz": 400, "highest_NQR_line_MHz": 209}, "B": {"Vzz_1e21_V_per_m2": 1.4, "asymmetry": 0.43, "isotope": "11B", "quadrupole_coupling_size_MHz": 1.37, "highest_NQR_line_MHz": 0.708}}}, "ground_state": {"method": "r²SCAN", "program": "our DFT code", "energy_above_hull_meV_per_atom": 0, "magnetic_order_without_4f_moments": "none"}, "notes_on_the_results": {"notes": ["In 10²¹ V/m², Vzz comes out as +16.4 (asymmetry 0.00) at Sm. That isn't given as a value, since the 4f electrons are frozen as a round shell, which leaves out their own gradient.", "By Löwdin's projections in our DFT code, Os's d orbitals hold 6.87 electrons, and dxy + dx²−y² − (dxz + dyz)/2 − dz² is −0.18, with z along the axis of Vzz. These counts move charge from anions to cations, so they compare only between sites with like neighbours, and to about 0.03 electron. A positive imbalance makes Vzz more positive, but uneven p orbitals, which aren't counted, often outweigh it.", "At B, a coarser mesh of k-points may change the gradient by up to a quarter, or by 0.04 × 10²¹ V/m² where it is small."]}, "run_times": {"this_property": ["Our DFT code, r²SCAN single point with electric field gradients (18 atoms, 792 k-points): 2.3 min on 4 vCPUs (Intel Xeon).", "Our DFT code, r²SCAN single point with electric field gradients on a coarser k-mesh as a check (18 atoms, 400 k-points): 23 s on 4 vCPUs (Intel Xeon).", "Our DFT code, r²SCAN single point (18 atoms, 400 k-points): 12 s on 16 vCPUs (AMD EPYC).", "Together these used 14 vCPU-minutes."]}}